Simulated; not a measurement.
{"formula": "RbAg2CuBr4", "space_group": "Pmn2_1", "property": "relaxed structure and formation energy", "method": {"name": "r²SCAN+rVV10", "program": "dft"}, "notes": ["The hull is built from a list of measured and predicted phases of these elements, in the same method. Most of those were relaxed by a learned potential and then loosely by DFT, which in a few left the potential's cell as it was.", "In our tests the cohesive energies of 22 transition metals missed by 0.4 eV per atom on average, and a compound carries its elements' errors in proportion.", "A label such as Br1 counts that element's sites, in the structure's order.", "The formation energy is relative to bcc Rb, fcc Ag, fcc Cu and solid Br₂.", "Our list of phases has no other structure of this formula, so none was compared.", "r²SCAN binds monovalent Cu in halides too weakly against divalent Cu and the metal, by 0.3 to 0.5 eV for each Cu atom in our tests against measurement. So it makes the real CuCl, CuBr and CuI unstable, and halides with less Cu too stable.", "r²SCAN+rVV10 puts Cu's and Ag's filled d levels too high, so such a compound's gap is typically 1 to 2 eV too narrow, and can close."], "caution": "Some of these results are doubtful; see the notes after them.", "structure": {"cell": {"a": 10.226, "b": 6.455, "c": 6.787}, "sites": [["Rb", "2a", 0, 0.1545, 0], ["Ag", "4b", 0.2488, 0.3884, 0.4563], ["Cu", "2a", 0, 0.8537, 0.5012], ["Br", "2a", 0, 0.2317, 0.4799], ["Br", "2a", 0, 0.6823, 0.8173], ["Br", "4b", 0.1996, 0.7721, 0.3215]], "relaxed_in": "r²SCAN+rVV10", "before_relaxation": {"source": "a calculated one from the Alexandria database", "space_group": "Pmn2_1", "cell": {"a": 9.662, "b": 7.446, "c": 7.386}, "sites": [["Rb", "2a", 0, 0.1662, 0], ["Ag", "4b", 0.2485, 0.3389, 0.4889], ["Cu", "2a", 0, 0.8233, 0.5024], ["Br", "2a", 0, 0.151, 0.4664], ["Br", "2a", 0, 0.7432, 0.8284], ["Br", "4b", 0.1978, 0.6728, 0.3525]]}}, "values": {"formation_energy_eV_per_atom": -0.746, "energy_above_hull_meV_per_atom": 61, "cohesive_energy_eV_per_atom": 2.9, "band_gap_eV": 1.03, "gap_is_direct": false, "least_direct_gap_eV": 1.06, "density_g_per_cm3": 5.07, "volume_Å3_per_atom": 28.0, "magnetic_order": "none", "dimensions_of_bonding": 3, "is_polar": true, "nearest_neighbours_Å": {"Cu–Br": 2.41, "Ag–Br": 2.69, "Rb–Br": 3.29}, "neighbours": {"Rb": "8 Br at 3.29 to 3.88 Å [distorted RbBr₈ triangular dodecahedron]", "Ag": "4 Br (1 at 2.69, 2 at 2.74 and 1 at 2.77 Å) [AgBr₄, with angles of 89 to 145°]", "Cu": "4 Br (1 at 2.41 and 3 at 2.44 Å) [CuBr₄ tetrahedron, angles 101 to 121°]", "Br1": "1 Cu at 2.44 Å, 2 Ag at 2.74 Å and 2 Rb at 3.30 and 3.57 Å", "Br2": "1 Cu at 2.41 Å, 2 Ag at 2.77 Å and 2 Rb at 3.29 and 3.63 Å", "Br3": "1 Cu at 2.44 Å, 2 Ag at 2.69 and 2.74 Å and 2 Rb at 3.34 and 3.88 Å"}, "shortest_distances_of_other_pairs_Å": {"Ag–Ag": 3.69, "Rb–Cu": 3.9, "Rb–Ag": 3.92, "Ag–Cu": 3.95}, "lowest_mixture_of_other_formulas": [{"formula": "AgBr", "space_group": "Fm-3m", "share_of_atoms": 0.375, "formation_energy_eV_per_atom": -0.436, "structure_is_from": "the Materials Project"}, {"formula": "Rb2AgBr3", "space_group": "Pnma", "share_of_atoms": 0.375, "formation_energy_eV_per_atom": -1.481, "structure_is_from": "the Materials Project"}, {"formula": "Cu3Br4", "space_group": "P-43m", "share_of_atoms": 0.219, "formation_energy_eV_per_atom": -0.405, "structure_is_from": "OQMD"}, {"formula": "Cu", "share_of_atoms": 0.031}], "energy_above_that_mixture_meV_per_atom": 61}, "notes_on_the_results": {"notes": ["DFT reaches this structure both by itself and after a learned potential has taken the relaxation's first steps. No distortion of lower symmetry was looked for, except any that an order of spins or orbitals brings, so the crystal may be unstable against one.", "The crystal's relaxation moved far from the starting structure.", "Through its 4 Br, Ag shares corners with 4 Ag (Ag–Br–Ag 86 to 136°) and 4 Cu. Through its 4 Br, Cu shares corners with 8 Ag. That count leaves out Rb.", "No lower state came from starting with parallel or opposed spins.", "The band gap is indirect, from a point near k = (0.22, 0, 0) to Γ. At their nearest, the two edges' k-points lie 0.14 Å⁻¹ apart. The least direct gap lies at Γ. Here k is in the reciprocal axes of the conventional cell."], "on_the_method": {"known_error": "On compounds with a large volume per atom in our tests, it missed measured formation enthalpies by 0.06 eV per atom and volumes by 1.7% on average. Its competing phases and elements may have used any of our builds. Put on one zero, their energies agreed within 0.13 meV per atom in nine of ten, but about one magnetic run in fifty ended in another state."}}, "run_times": {"relaxation_and_ground_state": ["The learned potential PET-MAD, first guess at the structure, which DFT may not use (16 atoms): 14 s on 4 vCPUs (AMD EPYC).", "r²SCAN+rVV10 single point, 3 runs (16 atoms): from 7 s (18 k-points, light settings) to 16 s (3×3×3 k-mesh, spin-polarised) on 4 vCPUs (AMD EPYC), summing to 39 s.", "r²SCAN+rVV10 single point, 2 runs (16 atoms): 6 s (18 k-points, spin-polarised, light settings) and 7 s (90 k-points) on 16 vCPUs (AMD EPYC).", "r²SCAN+rVV10 relaxation, 3 runs (16 atoms): from 6 s (18 k-points, 2 steps) to 13 s (18 k-points, 8 steps) on 16 vCPUs (AMD EPYC), summing to 29 s.", "r²SCAN+rVV10 single point with band energies (16 atoms, 24 k-points, bands at 58 k-points): 12 s on 16 vCPUs (AMD EPYC).", "r²SCAN+rVV10 single point with band energies (16 atoms, 24 k-points, bands at 11 k-points): 14 s on 4 vCPUs (AMD EPYC).", "Together these used 19 vCPU-minutes."]}}